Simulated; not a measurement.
{"formula": "CsInCl2", "space_group": "C2/m", "property": "Bader charges", "method": {"name": "r²SCAN+rVV10, with Bader's analysis of the density", "program": "our DFT code", "known_error": "In our tests on over 100 crystals, our DFT code's and VASP's mean charges of an element differed by 0.01 e in the median, and by about 0.3 e at most, in perchlorates, where our DFT code's match a calculation with all the electrons."}, "notes": ["A Bader charge is not an oxidation state: in a salt it's usually smaller, and in an alloy it also counts how the atoms share the space.", "Our own script averages the atoms' charges, and gives any maximum of the density on a bond between two like atoms of a non-metal or metalloid to those atoms.", "The remaining notes are on the crystal's structure and ground state.", "The gap of a halide in r²SCAN+rVV10 is typically 25 to 35% too narrow, by our tests."], "values": {"mean_charges_e": {"Cs": 0.85, "In": 0.71, "Cl": -0.78}, "mean_basin_volumes_Å3": {"Cs": 38.7, "In": 34.7, "Cl": 34.0}}, "structure": {"cell": {"a": 15.071, "b": 6.263, "c": 6.882, "beta": 119.35}, "sites": [["Cs", "4i", 0.1096, 0, 0.3799], ["In", "4i", 0.3725, 0, 0.1551], ["Cl", "4i", 0.1563, 0, 0.9283], ["Cl", "4i", 0.3618, 0, 0.7568]], "relaxed_in": "r²SCAN+rVV10", "starting_structure": "a calculated one from the Alexandria database"}, "ground_state": {"method": "r²SCAN+rVV10", "program": "our DFT code", "energy_above_hull_meV_per_atom": 86, "magnetic_order": "none"}, "run_times": {"this_property": ["Our DFT code, r²SCAN+rVV10 single point with Bader charges (8 atoms, 128 k-points): 17 s on 4 vCPUs (AMD EPYC)."]}}